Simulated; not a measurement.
{"formula": "UCCl", "space_group": "C2/m", "property": "band gap", "method": {"name": "HSE06, without phonons or spin–orbit coupling", "program": "dft", "known_error": "In our tests HSE06 left no gap in two magnets that are measured to have one of about 1 eV or more."}, "notes": ["The calculation keeps the crystal's symmetry, so it could miss a gap that needs orbitals or charges to order, or atoms to pair.", "The remaining notes are on the crystal's structure and ground state.", "A partly filled 5f shell has several states in r²SCAN, and a calculation can end in one that is up to 0.1 eV per atom above the lowest, with another gap and another ranking of the magnetic orders. In our tests, r²SCAN's volumes for metals with moments on uranium ran from 4% too small to 7% too large.", "DFT can miss strong correlation in the 5f bands of uranium, so the real states at the Fermi level may be quite different.", "Without a U, r²SCAN+rVV10 can turn an insulating oxide or halide with moments into a metal.", "r²SCAN+rVV10 can give a metal moments that are too large, or that the real one lacks, and can choose the wrong order."], "caution": "The crystal's structure or ground state is in some doubt; see the notes after the results.", "structure": {"cell": {"a": 7.178, "b": 3.6, "c": 9.283, "beta": 94.03}, "sites": [["U", "4i", 0.1492, 0, 0.1526], ["C", "4i", 0.421, 0, 0.039], ["Cl", "4i", 0.165, 0, 0.6547]], "relaxed_in": "r²SCAN+rVV10", "starting_structure": "a calculated one from the Open Quantum Materials Database"}, "values": {"band_gap_eV": 0.0}, "ground_state": {"method": "r²SCAN+rVV10", "program": "dft", "energy_above_hull_meV_per_atom": 0, "band_gap_eV": 0.0, "band_gap_with_spin_orbit_eV": 0.0, "magnetic_order": "antiferromagnetic"}, "notes_on_the_results": {"notes": ["The valence and conduction bands overlap, by at least 0.20 eV.", "The remaining notes are on the crystal's structure and ground state.", "The ground state's moments on uranium are the spins alone, without the orbital moments that spin–orbit coupling brings. The real moments on uranium, and their order, may be quite different, and in many such metals they vanish.", "Spin–orbit coupling takes the ground state's density of states at the Fermi level from 0.07 to 0.01 per eV per atom."]}, "run_times": {"this_property": ["HSE06 single point with band energies, 2 runs (12 atoms, 72 k-points, bands at 8 k-points, spin-polarised): 11 to 20 min each on 16 vCPUs.", "PBEsol+U single point, 5 runs (12 atoms, 12 k-points, spin-polarised): 20 s to 2.7 min each on 4 vCPUs (Intel Xeon), summing to 7.0 min.", "PBEsol+U search for the lowest filling of the orbitals (12 atoms, 12 k-points, spin-polarised, light settings): 1.7 min on 4 vCPUs (Intel Xeon).", "Together these used 9.0 vCPU-hours."]}}